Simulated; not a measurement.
{"material": "amorphous SiO₂/largely crystalline HfO₂ with an oxide layer of 75% Ba and 25% Sc", "family": "dipole layers between amorphous silica and largely crystalline hafnia", "design": {"dopant": "Ba", "codopant": "Sc", "share": 25}, "added_cations_1e14_per_cm2": {"Ba": 5.44, "Sc": 1.81}, "method": "Learned potentials made this structure. NEP89 quenched the two films, and PET-MAD relaxed them, and then, with every mass set to 25 u, melted the middle of the stack at 5000 K, held it at 3200 K for 4.5 ps, cooled it to 1400 K in 9 ps and then to 100 K, and relaxed it. r²SCAN at 500 eV (PAW, Γ point, dipole correction) then relaxed it for up to 12 steps, towards 0.12 eV/Å. Atoms tagged 0 stayed where the potentials put them, and those tagged 2 moved as one body. The undoped stacks' and crystalline oxides' values were calculated beforehand in the DFT code, with the same PAW files. A threshold shift is the vacuum step of a blank, which is the same stack with a layer of HfO₂, less this stack's.", "check_against_measurements": "This method missed its check: for six elements, differences between mean shifts were 0.32 V off, where 0.25 was allowed and predicting no change gives 0.44. That supports a large change's direction, and not its size. The other quantities are unchecked. No measured shift was compared for Ba. Measured with Sc alone, in other stacks: −0.05 V for a whole film of its oxide, with fixed charge taken out (Adachi et al., ECS Transactions 11(4), 157, 2007).", "limits": "There is no silicon channel, gate metal or fixed charge, and the layer was put at the interface by hand. The potentials have no explicit long-range electrostatics. PET-MAD's energies favour large dipoles more than r²SCAN's do, so it probably exaggerates differences between layers. The slab's free faces can set its gap. The melt's height is fixed by an assumed volume for each oxide, which the added thickness mostly repeats.", "note": "This is one small glass. Its step scatters from glass to glass by 0.6 to 1.2 V, depending on the layer, so only the mean of many is a prediction. A state's shares are as the DFT code divides it among the atoms, and another division would give other shares.", "zero_of_the_shifts": "The blank only adds HfO₂ to HfO₂, which should shift nothing, yet its vacuum step lies 0.26 ± 0.05 V from that of the stack with no layer, for an unknown cause. So the zero of these shifts is unsure by about that much, and those from the blank were mostly more negative than the measured ones.", "threshold_shift_of_all_cells_V": {"mean": -1.13, "standard_error": 0.088, "cells": 126, "mean_from_the_stack_with_no_layer": -0.873}, "r2SCAN": {"vacuum_step_hafnia_less_silica_eV": -1.917, "slab_gap_eV": 3.298, "highest_filled_state_shares": {"Si": 0.03, "O": 0.96, "Hf": 0.0, "Ba": 0.01, "Sc": 0.0}, "lowest_empty_state_shares": {"Si": 0.0, "O": 0.4, "Hf": 0.59, "Ba": 0.0, "Sc": 0.0}, "threshold_shift_V": 0.676, "largest_force_left_eV_per_angstrom": 0.206, "dopants": {"Ba": {"effective_coordination_number": 5.72, "oxygen_bond_angstrom": 2.735, "share_of_its_oxygens_on_Si": 0.71, "share_of_its_oxygens_on_Hf": 0.43}, "Sc": {"effective_coordination_number": 5.06, "oxygen_bond_angstrom": 2.094, "share_of_its_oxygens_on_Si": 0.4, "share_of_its_oxygens_on_Hf": 0.6}}, "Si_O_Si_bridges": 40, "oxygens_on_one_Si": 17, "O_O_bonds": 0}, "structure_from_the_learned_potentials": {"cell_angstrom": [10.5, 10.5, 29.0], "elements": "Si Si O O O O Si Si O Si Si Si O O Si O O O O O Si Si Si O Si Si O O Si Si O Si O O O O O Si Si O O O O O O O O O O O Si O Si O O O Si O O O Si O O O O O O O O Si Si O O O O O Hf Hf Hf O O O Hf O O O O O Hf O Hf O Hf O O O O Hf O O Hf O Hf Hf Hf O O Hf Hf O Hf O O O O O Hf O O O O O Hf Hf Hf O Hf O Hf O O O O O O Hf O O O O O Hf O Hf O O O Ba Ba Sc O Ba O Ba Sc Ba O O O Ba O", "tags": "11101110100010000010101010011111000100001110011001001010010111100110010111211111121212222121212112221222111211222212111221212112221111222222112111111111111111111", "positions_angstrom": [[1.356, 9.754, 12.346], [8.008, 1.174, 9.03], [2.088, 5.657, 9.355], [2.651, 1.291, 7.059], [2.191, 10.182, 10.963], [4.848, 0.498, 15.125], [4.655, 7.247, 11.492], [8.625, 1.405, 5.95], [4.02, 7.132, 13.015], [2.862, 2.906, 6.99], [1.826, 6.92, 8.343], [10.411, 3.842, 5.9], [5.195, 6.002, 15.327], [6.499, 3.457, 7.223], [7.624, 4.631, 7.267], [4.256, 3.054, 6.068], [7.015, 5.874, 6.444], [8.949, 10.359, 5.527], [1.974, 10.417, 13.706], [7.37, 8.236, 5.402], [8.9, 0.298, 11.749], [3.783, 0.12, 7.097], [3.647, 4.611, 9.743], [3.461, 9.398, 6.066], [7.762, 7.833, 11.447], [7.291, 8.768, 8.608], [8.755, 1.414, 7.593], [4.083, 1.989, 12.865], [7.573, 8.43, 16.151], [6.891, 4.057, 9.962], [7.99, 9.417, 11.837], [4.127, 5.94, 14.11], [2.096, 7.242, 5.197], [6.136, 8.044, 7.718], [7.091, 1.838, 5.464], [8.459, 3.296, 15.976], [9.135, 4.276, 6.813], [0.604, 6.722, 5.684], [6.324, 7.329, 6.254], [3.176, 3.6, 8.448], [4.368, 4.545, 13.31], [8.14, 1.248, 12.79], [7.207, 2.431, 9.616], [7.843, 4.937, 8.831], [9.776, 2.42, 5.318], [7.644, 7.84, 9.848], [1.775, 8.276, 9.272], [1.421, 3.504, 6.483], [3.222, 7.095, 7.52], [7.335, 4.438, 11.433], [3.409, 7.758, 6.041], [8.639, 8.682, 7.649], [3.372, 3.411, 12.617], [4.869, 7.239, 5.533], [6.22, 7.509, 11.95], [10.0, 7.893, 5.419], [8.78, 8.806, 6.0], [1.163, 8.183, 12.539], [7.026, 10.352, 8.856], [5.272, 4.168, 9.655], [8.8, 3.271, 17.537], [4.161, 6.07, 10.578], [10.388, 0.023, 12.325], [5.224, 0.85, 6.872], [3.758, 9.966, 8.558], [2.674, 0.263, 16.618], [2.971, 3.859, 11.113], [0.204, 5.249, 5.063], [0.657, 6.54, 7.301], [2.964, 9.282, 9.832], [5.748, 2.313, 6.351], [9.07, 0.736, 10.196], [0.078, 5.192, 14.54], [6.056, 2.501, 20.32], [7.872, 2.52, 23.931], [6.388, 9.552, 20.138], [4.893, 4.115, 19.643], [1.358, 4.656, 19.204], [3.932, 6.259, 17.006], [9.131, 9.885, 19.621], [8.35, 9.942, 16.22], [2.623, 6.025, 23.925], [6.564, 7.574, 19.502], [10.314, 2.523, 23.874], [0.901, 0.616, 18.317], [7.874, 6.019, 23.926], [2.616, 9.524, 23.929], [10.268, 7.776, 21.917], [9.019, 7.772, 23.504], [8.858, 6.919, 12.099], [6.432, 9.52, 22.404], [1.177, 2.691, 19.968], [9.02, 0.769, 23.506], [0.753, 6.2, 20.224], [7.545, 4.266, 22.114], [7.584, 8.315, 17.866], [8.535, 6.632, 19.734], [3.766, 0.771, 23.504], [5.018, 0.77, 21.919], [7.547, 0.768, 22.118], [1.53, 4.248, 15.398], [5.019, 7.769, 21.917], [3.766, 7.773, 23.501], [3.769, 4.272, 23.506], [5.04, 0.75, 19.749], [6.034, 8.671, 15.788], [4.894, 4.667, 17.748], [1.183, 6.025, 22.398], [7.876, 10.382, 18.139], [6.363, 5.605, 20.248], [6.432, 6.019, 22.403], [7.546, 7.771, 22.116], [5.018, 4.27, 21.921], [10.27, 0.771, 21.918], [1.162, 9.312, 20.242], [10.315, 6.024, 23.871], [1.956, 9.381, 18.287], [3.747, 9.98, 18.973], [2.027, 3.335, 13.582], [2.296, 7.775, 22.11], [2.298, 0.774, 22.112], [9.827, 4.241, 18.429], [6.432, 2.517, 22.404], [2.282, 1.951, 17.59], [1.18, 9.524, 22.399], [8.951, 1.643, 17.981], [10.14, 1.245, 19.859], [10.31, 9.524, 23.873], [1.183, 2.523, 22.401], [2.621, 2.524, 23.93], [5.093, 7.292, 18.331], [2.044, 5.165, 17.345], [7.436, 3.815, 18.334], [3.895, 2.294, 18.879], [5.057, 9.52, 23.872], [9.02, 4.268, 23.501], [5.063, 2.52, 23.878], [5.065, 6.024, 23.877], [7.868, 9.52, 23.937], [2.297, 4.273, 22.114], [3.181, 4.983, 19.812], [8.319, 4.496, 19.993], [10.269, 4.269, 21.916], [10.134, 7.924, 19.772], [0.428, 8.076, 17.974], [3.066, 8.182, 16.912], [8.87, 2.62, 20.41], [0.625, 5.903, 11.56], [7.853, 5.259, 13.788], [3.137, 1.264, 14.593], [2.767, 5.94, 15.016], [5.708, 0.026, 12.694], [4.184, 8.645, 10.767], [0.559, 7.668, 15.167], [4.602, 9.721, 16.687], [9.724, 1.264, 14.85], [8.438, 7.377, 15.374], [0.715, 2.794, 16.566], [6.015, 0.568, 17.906], [5.786, 2.875, 16.226], [3.207, 2.819, 15.963]]}, "structure_after_r2SCAN": {"cell_angstrom": [10.5, 10.5, 29.0], "elements": "Si Si O O O O Si Si O Si Si Si O O Si O O O O O Si Si Si O Si Si O O Si Si O Si O O O O O Si Si O O O O O O O O O O O Si O Si O O O Si O O O Si O O O O O O O O Si Si O O O O O Hf Hf Hf O O O Hf O O O O O Hf O Hf O Hf O O O O Hf O O Hf O Hf Hf Hf O O Hf Hf O Hf O O O O O Hf O O O O O Hf Hf Hf O Hf O Hf O O O O O O Hf O O O O O Hf O Hf O O O Ba Ba Sc O Ba O Ba Sc Ba O O O Ba O", "tags": "11101110100010000010101010011111000100001110011001001010010111100110010111211111121212222121212112221222111211222212111221212112221111222222112111111111111111111", "positions_angstrom": [[1.187, 9.627, 12.103], [8.029, 1.146, 9.03], [2.036, 5.688, 9.365], [2.651, 1.291, 7.059], [1.934, 10.245, 10.747], [4.29, 0.772, 15.004], [4.547, 7.261, 11.21], [8.625, 1.405, 5.95], [3.746, 6.933, 12.58], [2.862, 2.906, 6.99], [1.826, 6.92, 8.343], [10.411, 3.842, 5.9], [4.77, 6.209, 15.06], [6.499, 3.457, 7.223], [7.624, 4.631, 7.267], [4.256, 3.054, 6.068], [7.015, 5.874, 6.444], [8.949, 10.359, 5.527], [2.06, 10.089, 13.384], [7.37, 8.236, 5.402], [8.775, 0.314, 11.778], [3.783, 0.12, 7.097], [3.675, 4.649, 9.668], [3.461, 9.398, 6.066], [7.623, 7.913, 11.468], [7.291, 8.768, 8.608], [8.755, 1.414, 7.593], [3.761, 1.944, 12.63], [6.908, 8.606, 15.752], [6.899, 4.01, 9.936], [7.78, 9.49, 11.864], [3.8, 5.935, 13.815], [2.096, 7.242, 5.197], [6.136, 8.044, 7.718], [7.091, 1.838, 5.464], [7.872, 3.486, 15.63], [9.135, 4.276, 6.813], [0.604, 6.722, 5.684], [6.324, 7.329, 6.254], [3.176, 3.6, 8.448], [4.15, 4.422, 13.317], [8.023, 1.319, 12.76], [7.255, 2.421, 9.584], [7.843, 4.937, 8.831], [9.776, 2.42, 5.318], [7.678, 7.867, 9.863], [1.682, 8.333, 9.124], [1.421, 3.504, 6.483], [3.222, 7.095, 7.52], [7.462, 4.429, 11.355], [3.409, 7.758, 6.041], [8.639, 8.682, 7.649], [3.13, 3.396, 12.47], [4.869, 7.239, 5.533], [6.049, 7.544, 11.824], [10.0, 7.893, 5.419], [8.78, 8.806, 6.0], [0.879, 8.065, 12.09], [7.026, 10.352, 8.856], [5.27, 4.031, 9.749], [8.028, 3.497, 17.209], [4.328, 6.174, 10.099], [10.243, -0.048, 12.413], [5.224, 0.85, 6.872], [3.758, 9.966, 8.558], [1.809, 0.389, 16.086], [2.902, 4.044, 11.031], [0.204, 5.249, 5.063], [0.657, 6.54, 7.301], [2.821, 9.335, 9.732], [5.748, 2.313, 6.351], [9.056, 0.698, 10.223], [-0.381, 5.078, 14.225], [5.357, 2.724, 19.912], [7.098, 2.714, 23.494], [5.6, 9.741, 19.766], [4.099, 4.335, 19.261], [0.586, 4.813, 18.535], [3.346, 6.577, 16.58], [8.387, 10.062, 19.212], [7.696, 10.117, 15.786], [1.849, 6.219, 23.488], [5.878, 7.8, 19.123], [9.54, 2.717, 23.437], [0.086, 0.756, 17.8], [7.1, 6.213, 23.49], [1.842, 9.718, 23.492], [9.494, 7.97, 21.481], [8.245, 7.966, 23.067], [8.673, 7.026, 12.226], [5.658, 9.714, 21.967], [0.465, 2.802, 19.547], [8.246, 0.963, 23.069], [-0.001, 6.338, 19.708], [6.771, 4.461, 21.678], [6.877, 8.516, 17.456], [7.78, 6.824, 19.341], [2.992, 0.966, 23.067], [4.244, 0.964, 21.483], [6.773, 0.962, 21.681], [1.152, 4.415, 15.167], [4.245, 7.964, 21.48], [2.992, 7.967, 23.064], [2.995, 4.466, 23.069], [4.374, 0.978, 19.346], [5.379, 8.897, 15.342], [4.142, 4.952, 17.392], [0.409, 6.219, 21.961], [7.215, 10.57, 17.698], [5.584, 5.83, 19.827], [5.658, 6.213, 21.966], [6.772, 7.966, 21.679], [4.244, 4.465, 21.484], [9.496, 0.966, 21.482], [0.441, 9.464, 19.77], [9.541, 6.218, 23.434], [1.159, 9.531, 17.768], [2.892, 10.481, 18.425], [1.721, 3.339, 13.333], [1.522, 7.97, 21.673], [1.524, 0.969, 21.676], [8.98, 4.539, 18.074], [5.658, 2.712, 21.967], [1.702, 1.989, 17.377], [0.406, 9.719, 21.962], [8.246, 1.866, 17.573], [9.42, 1.435, 19.426], [9.536, 9.719, 23.437], [0.409, 2.718, 21.964], [1.847, 2.718, 23.493], [4.403, 7.653, 17.928], [1.421, 5.703, 16.869], [6.636, 3.997, 17.928], [3.271, 2.546, 18.533], [4.283, 9.714, 23.435], [8.246, 4.463, 23.065], [4.289, 2.714, 23.441], [4.291, 6.218, 23.44], [7.094, 9.715, 23.5], [1.523, 4.468, 21.678], [2.328, 5.041, 19.368], [7.53, 4.692, 19.612], [9.495, 4.464, 21.479], [9.435, 8.046, 19.313], [-0.365, 8.264, 17.478], [2.399, 8.424, 16.498], [8.137, 2.814, 19.967], [0.102, 5.608, 11.249], [7.404, 5.29, 13.658], [2.572, 1.289, 14.264], [2.356, 5.998, 14.564], [5.372, -0.072, 12.78], [3.996, 8.705, 10.712], [-0.132, 7.716, 14.553], [3.93, 9.914, 16.379], [9.343, 1.475, 14.843], [7.781, 7.53, 15.028], [0.329, 3.372, 16.81], [5.368, 0.754, 17.562], [5.103, 3.161, 15.827], [2.543, 2.866, 15.729]]}, "run_times": ["melt and quench of 2 cells with the learned potential PET-MAD, 64 runs (161 atoms): 2,143 to 4,355 s each on 4 vCPUs (AMD EPYC, Intel Xeon).", "r²SCAN relaxation, 127 runs (161 atoms): 105 to 1,159 s each on 16 vCPUs (AMD EPYC, Intel Xeon).", "HSE06 single point, 4 runs (161 atoms): 403 to 1,160 s each on 16 vCPUs (AMD EPYC, Intel Xeon)."]}